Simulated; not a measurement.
{"formula": "HfTa2Se4S2", "space_group": "Pm", "property": "relaxed structure and formation energy", "method": {"name": "r²SCAN+rVV10", "program": "dft", "known_error": "On layered crystals in our tests, it missed measured formation enthalpies by 0.08 eV per atom and volumes by 1.9% on average. Its competing phases and elements may have used any of our builds. Put on one zero, their energies agreed within 0.13 meV per atom in nine of ten, but about one magnetic run in fifty ended in another state."}, "notes": ["A learned potential took the relaxation's first steps, and DFT finished it. No distortion of lower symmetry was looked for, except any that an order of spins or orbitals brings, so the crystal may be unstable against one.", "The values with spin–orbit coupling rest on a further run, with no atom moved and the spins started along c. All the others leave it out.", "The hull is built from a list of measured and predicted phases of these elements, in the same method. Most of those were relaxed by a learned potential and then loosely by DFT, which in a few left the potential's cell as it was.", "In our tests the cohesive energies of 22 transition metals missed by 0.4 eV per atom on average, and a compound carries its elements' errors in proportion.", "A label such as Hf1 counts that element's sites, in the structure's order.", "Our list of phases has no other structure of this formula, so none was compared.", "The magnetic orders were compared without spin–orbit coupling, which is strong on Ta, and can change which is lowest."], "caution": "Some of these results are doubtful; see the notes after them.", "structure": {"cell": {"a": 6.014, "b": 3.478, "c": 19.351, "beta": 96.03}, "sites": [["Hf", "1a", 0, 0, 0], ["Hf", "1b", 0.5003, 0.5, 0.0008], ["Ta", "1a", 0.2203, 0, 0.6696], ["Ta", "1a", 0.7779, 0, 0.3304], ["Ta", "1b", 0.2805, 0.5, 0.3304], ["Ta", "1b", 0.7226, 0.5, 0.6696], ["Se", "1a", 0.0827, 0, 0.2446], ["Se", "1a", 0.1405, 0, 0.4163], ["Se", "1a", 0.8596, 0, 0.5829], ["Se", "1a", 0.9181, 0, 0.7561], ["Se", "1b", 0.3599, 0.5, 0.5836], ["Se", "1b", 0.418, 0.5, 0.7554], ["Se", "1b", 0.5826, 0.5, 0.2438], ["Se", "1b", 0.641, 0.5, 0.4171], ["S", "1a", 0.6388, 0, 0.919], ["S", "1a", 0.6947, 0, 0.0819], ["S", "1b", 0.1398, 0.5, 0.9187], ["S", "1b", 0.1936, 0.5, 0.0816]], "relaxed_in": "r²SCAN+rVV10", "before_relaxation": {"source": "a calculated one from the Alexandria database", "space_group": "P3m1", "cell": {"a": 3.496, "c": 21.504}, "sites": [["Hf", "1a", 0, 0, 0], ["Ta", "1a", 0, 0, 0.3495], ["Ta", "1b", "1/3", "2/3", 0.6797], ["Se", "1a", 0, 0, 0.6019], ["Se", "1a", 0, 0, 0.7573], ["Se", "1b", "1/3", "2/3", 0.2717], ["Se", "1b", "1/3", "2/3", 0.4272], ["S", "1b", "1/3", "2/3", 0.0733], ["S", "1b", "1/3", "2/3", 0.9267]]}}, "values": {"formation_energy_eV_per_atom": -1.146, "energy_above_hull_meV_per_atom": 87, "cohesive_energy_eV_per_atom": 5.63, "band_gap_eV": 0.0, "states_at_fermi_level_per_eV_per_atom": 0.21, "unenhanced_sommerfeld_coefficient_mJ_per_K2_per_mol_of_atoms": 0.48, "density_g_per_cm3": 7.59, "volume_Å3_per_atom": 22.36, "magnetic_order": "antiferromagnetic", "kind_of_order_is_decided_in_this_method": true, "net_moment_μB_per_formula_unit": 0.0, "formation_energy_with_spin_orbit_eV_per_atom": -1.144, "band_gap_with_spin_orbit_eV": 0.0, "states_at_fermi_level_with_spin_orbit_per_eV_per_atom": 0.23, "dimensions_of_bonding": 2, "is_polar": true, "nearest_neighbours_Å": {"Hf–S": 2.54, "Ta–Se": 2.6}, "neighbours": {"Hf1 and Hf2": "6 S at 2.54 to 2.55 Å and 6 Hf at 3.47 to 3.48 Å [HfS₆ trigonal prism]", "Ta1, Ta2, Ta3 and Ta4": "6 Se at 2.60 to 2.61 Å and 6 Ta at 3.46 to 3.49 Å [TaSe₆ trigonal prism]", "Se1, Se2, Se3, Se4, Se5, Se6, Se7 and Se8": "3 Ta at 2.60 to 2.61 Å", "S1, S2, S3 and S4": "3 Hf at 2.54 to 2.55 Å"}, "lowest_mixture_of_other_formulas": [{"formula": "Ta27S50", "space_group": "P1", "share_of_atoms": 0.342, "formation_energy_eV_per_atom": -1.245, "structure_is_from": "the Materials Project"}, {"formula": "HfSe2", "space_group": "P-3m1", "share_of_atoms": 0.333, "formation_energy_eV_per_atom": -1.545, "structure_is_from": "the Materials Project"}, {"formula": "TaSe2", "space_group": "P6_3/mmc", "share_of_atoms": 0.253, "formation_energy_eV_per_atom": -0.938, "structure_is_from": "the Materials Project"}, {"formula": "TaSe3", "space_group": "P2_1/m", "share_of_atoms": 0.071, "formation_energy_eV_per_atom": -0.762, "structure_is_from": "the Materials Project"}], "energy_above_that_mixture_meV_per_atom": 87}, "notes_on_the_results": {"notes": ["The states at the Fermi level are averaged over about 0.1 eV. Its bands overlap so little that this average may be what gives it most of them, so they and the Sommerfeld coefficient are only rough.", "The crystal's structure is within 0.1 Å of space group R3m.", "The crystal's relaxation began in space group P3m1 with 9 atoms in the primitive cell, and didn't keep that symmetry.", "Through its 6 S, each Hf shares edges with 6 Hf. Through its 6 Se, each Ta shares edges with 6 Ta.", "The strongest bonds, judged by their lengths, form layers, and the shortest contact between those is Se–S at 3.71 Å.", "The formation energy is relative to hcp Hf, bcc Ta, trigonal Se and orthorhombic S₈.", "DFT often gives a metal weak moments that the real one lacks, so this one's may not be real.", "Against the structure on which the magnetic orders were first compared, the lowest one's relaxation strains the crystal by up to 5.6% and shifts atoms by up to 0.84 Å.", "Any gap is under 0.05 eV, as the valence and conduction bands touch or nearly do. They are at most 0.03 eV apart.", "With spin–orbit coupling it has no gap, as the valence and conduction bands overlap by at least 0.02 eV."]}, "run_times": {"relaxation_and_ground_state": ["The learned potential PET-MAD, first guess at the structure, which DFT may not use (9 atoms): 14 s on 4 vCPUs (AMD EPYC).", "r²SCAN+rVV10 single point, 8 runs (9 atoms): from 13 s (200 k-points, light settings) to 51 s (98 k-points, spin-polarised) on 4 vCPUs, summing to 3.1 min.", "r²SCAN+rVV10 single point, 22 runs (spin-polarised, light settings): from 10 s (9 atoms, 288 k-points) to 92 s (36 atoms, 72 k-points) on 16 vCPUs, summing to 15 min.", "r²SCAN+rVV10 relaxation, 16 runs (spin-polarised): from 15 s (9 atoms, 450 k-points, 2 steps) to 5.1 min (36 atoms, 192 k-points, 5 steps) on 16 vCPUs, summing to 28 min.", "r²SCAN+rVV10 single point with band energies, 2 runs (36 atoms, 192 k-points, spin-polarised): 5.1 min (bands at 119 k-points) and 6.6 min (bands at 94 k-points) on 16 vCPUs (AMD EPYC).", "r²SCAN+rVV10 single point with density of states (36 atoms, 30 k-points, 240-point k-mesh for the density of states, spin-polarised): 13 min on 16 vCPUs (AMD EPYC).", "r²SCAN+rVV10+SOC single point with density of states (36 atoms, 30 k-points, 240-point k-mesh for the density of states): 2.1 h on 16 vCPUs (AMD EPYC).", "r²SCAN+rVV10+SOC single point with band energies (36 atoms, 30 k-points, bands at 14 k-points): 7.1 min on 16 vCPUs (Intel Xeon).", "Together these used 54 vCPU-hours."]}}